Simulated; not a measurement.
{"formula": "Zr4Pd7Ga6", "space_group": "Im-3m", "property": "orbital make-up of the electronic states", "method": {"name": "r²SCAN, with Löwdin's projections of the states", "program": "our DFT code", "known_error": "In our tests on 61 crystals, our DFT code and VASP agreed within 0.05 eV on a centre and 1 point on a share nine times in ten, but another choice of orbitals often changes a share by 10 to 60% of itself, and typically moves a centre by 0.1 eV, or by 0.3 for an early metal's d and 0.7 for a metal's p."}, "notes": ["Our DFT code projects the states on free atoms' orbitals, made orthogonal by Löwdin's method, and our own script averages over energy, so counts and shares are approximate.", "A shell's centre is the mean energy of the middle 80% of its filled states, over all its element's atoms, and its marks are the means around their 10% and 90% points. Its count includes its share of the bonds, so a formally empty shell has one too.", "Energies are from the Fermi level, and states are counted down to −12 eV, or −17 for Zr 4d, Ga 4s and Ga 4p. A shell may have gaps between its marks, so its centre is a mean and needn't be a level. Weight in a distant band can pull a mark far out, and the centre too.", "Densities of states are of both spins, and are converged to about 5%, except beside narrow peaks and in dips. Those at the Fermi level are averaged over about 0.1 eV, so beside a steep edge they take in its tail.", "The rest of the states lies in shells that aren't named, such as most elements' outer s, or in no orbital, as between the atoms. Most metals' empty p shells aren't projected on, so their neighbours' counts and shares take in part of that weight."], "values": {"filled_shells": {"Zr 4d": {"electrons_per_atom": 2.9, "centre_eV": -2.42, "lower_mark_eV": -6.0, "upper_mark_eV": -0.3}, "Pd 4d": {"electrons_per_atom": 9.2, "centre_eV": -3.86, "lower_mark_eV": -5.3, "upper_mark_eV": -2.3}, "Ga 4s": {"electrons_per_atom": 1.2, "centre_eV": -6.88, "lower_mark_eV": -8.9, "upper_mark_eV": -1.9}, "Ga 4p": {"electrons_per_atom": 2.3, "centre_eV": -3.15, "lower_mark_eV": -6.3, "upper_mark_eV": -0.7}}, "states_at_the_fermi_level_per_eV_per_atom": 0.51, "mean_states_per_eV_per_atom_in_ranges_from_the_fermi_level": {"−1.5 to 0 eV": 0.5, "−0.3 to 0 eV": 0.41, "0 to 0.3 eV": 0.65, "0 to 1.5 eV": 0.55}, "shares_at_the_fermi_level_percent": {"Zr 4d": 51, "Pd 4d": 28, "Ga 4p": 15, "Ga 4s": 4, "the rest": 2}, "states_at_the_fermi_level_per_eV_per_atom_of_its_element": {"Zr 4d": 1.12, "Pd 4d": 0.34, "Ga 4s": 0.058, "Ga 4p": 0.21}}, "structure": {"cell": {"a": 8.266}, "sites": [["Zr", "8c", 0.25, 0.25, 0.25], ["Pd", "2a", 0, 0, 0], ["Pd", "12d", 0.25, 0, 0.5], ["Ga", "12e", 0.3128, 0, 0]], "relaxed_in": "r²SCAN", "starting_structure": "a calculated one from the Alexandria database"}, "ground_state": {"method": "r²SCAN", "program": "our DFT code", "energy_above_hull_meV_per_atom": 40, "magnetic_order": "none"}, "notes_on_the_results": {"notes": ["Within 1.5 eV of the Fermi level the density of states, per eV and atom and averaged over about 0.1 eV, is highest (0.88) at +0.40 eV. It stays above half of that from −0.08 to +0.83 eV. Within 1.5 eV of the Fermi level it is lowest (0.29) at +1.20 eV."]}, "run_times": {"this_property": ["Our DFT code, r²SCAN single point with density of states (17 atoms, 6×6×6 k-mesh, 11×11×11 k-mesh for the density of states): 22 s on 16 vCPUs (Intel Xeon)."]}}